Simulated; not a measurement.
{"formula": "Ba2ZnTeO6", "space_group": "R-3m", "property": "band gap under pressure", "method": {"name": "r²SCAN, from cells of slightly less and more volume with the shape and atoms relaxed, at 0 K", "program": "dft", "known_error": "In our tests of r²SCAN on nine mostly stiff crystals without moments, the gap's dE/d ln V was on average 1.0 eV from the measured one and its dE/dP 7 meV per GPa, though a soft crystal's error per GPa can be many times that."}, "notes": ["The slopes leave out spin–orbit coupling, which can change them.", "The remaining notes are on the crystal's structure and ground state.", "The gap in r²SCAN is typically 20 to 30% too narrow, by our tests."], "caution": "Some of these results are doubtful; see the notes after them.", "structure": {"cell": {"a": 5.835, "c": 28.715}, "sites": [["Ba", "6c", 0, 0, 0.1276], ["Ba", "6c", 0, 0, 0.2812], ["Zn", "6c", 0, 0, 0.4032], ["Te", "3a", 0, 0, 0], ["Te", "3b", 0, 0, 0.5], ["O", "18h", 0.1531, 0.8469, 0.4598], ["O", "18h", 0.1553, 0.8447, 0.0391]], "relaxed_in": "r²SCAN", "starting_structure": "a calculated one from the Materials Cloud three-dimensional crystals database, as copied in the data set Massive Atomic Diversity"}, "values": {"gap_slope_with_pressure_meV_per_GPa": 60.6, "gap_slope_with_log_volume_eV": -7.06, "least_direct_gap_slope_with_log_volume_eV": -6.91, "hydrostatic_bulk_modulus_GPa": 117}, "measured": ["Measured: bulk modulus 108 GPa (12-layer polytype, powder, synchrotron X-ray diffraction in a diamond anvil cell with neon)."], "ground_state": {"method": "r²SCAN", "program": "dft", "energy_above_hull_meV_per_atom": 0, "band_gap_eV": 2.77, "band_gap_with_spin_orbit_eV": 2.78, "magnetic_order": "none"}, "notes_on_the_results": {"notes": ["With 2% less and more volume (steps of 0.02 in ln V), and the shape and atoms relaxed, the pressure changes by +2.44 and −2.22 GPa, which is a bulk modulus of 117 GPa. Each 1% of volume changes a by 0.35% and c by 0.30%.", "The r²SCAN gap changes by +143 meV when squeezed and by −140 meV when stretched, so dE/d ln V is −7.06 eV and dE/dP is 60.6 meV per GPa.", "The least direct gap changes by +140 meV when squeezed and by −137 meV when stretched, so its dE/d ln V is −6.91 eV and its dE/dP is 59.3 meV per GPa.", "Its elastic constants didn't settle whether the structure is mechanically stable, and these results are for it with its symmetry kept."]}, "run_times": {"this_property": ["r²SCAN relaxation in a fixed cell, 5 runs (20 atoms, 196 k-points): from 11 s (2 steps) to 22 s (6 steps) on 16 vCPUs (AMD EPYC), summing to 83 s.", "r²SCAN single point with band energies, 3 runs (20 atoms, 32 k-points, bands at 21 k-points): 14 to 15 s each on 4 vCPUs (AMD EPYC), summing to 43 s.", "Together these used 25 vCPU-minutes."]}}